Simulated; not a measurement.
{"formula": "LaH2", "space_group": "Fm-3m", "property": "relaxed structure and ground state", "method": {"name": "vdW-DF3-opt2", "program": "VASP 6.6.1", "in_general": "The crystal is relaxed with density functional theory in VASP, a plane-wave PAW code, using vdW-DF3-opt2, a nonlocal van der Waals functional, with spin. DFT starts from a learned potential's guess (PET-MAD or PET-OMat) where that lies near the starting structure, and from the starting structure too where the guess goes far. A few collinear magnetic orders are tried wherever a moment survives, and the relaxation keeps the starting symmetry unless such an order lowers it. All this is at 0 K, for perfectly ordered crystals, without zero-point energy, spin–orbit coupling or a Hubbard U. VASP gives the energies, forces and stresses, and our own optimiser moves the atoms and the cell, with the stress corrected for the finite cutoff."}, "values": {"volume_Å3_per_atom": 14.84, "density_g_per_cm3": 5.26, "formation_energy_eV_per_atom": -0.684, "band_gap_eV": 0.0, "magnetic_order": "none"}, "structure": {"cell": {"a": 5.626}, "sites": [["La", "4a", 0, 0, 0], ["H", "8c", 0.25, 0.25, 0.25]], "relaxed_in": "vdW-DF3-opt2", "starting_structure": "a measured one from the Crystallography Open Database", "before_relaxation": {"space_group": "Fm-3m", "cell": {"a": 5.658}, "sites": [["La", "4a", 0, 0, 0], ["H", "8c", 0.25, 0.25, 0.25]]}}, "measured": ["Measured at an unlisted temperature: a = 5.658 Å (Zeitschrift für Physikalische Chemie (Frankfurt Am Main) 114, 45, 1979; COD 1538926). The relaxed volume is 1.7% smaller."], "notes_on_the_results": {"notes": ["Relaxed LaH₂: space group Fm-3m, 3 atoms in the primitive cell, 14.84 Å³ per atom, 5.26 g/cm³", "Neighbours: La has 8 H at 2.44 Å and 12 La at 3.98 Å [LaH₈ cube]. H has 4 La at 2.44 Å.", "Formation energy: −0.684 eV per atom, from double hcp La (space group P6_3/mmc) and H₂ molecules.", "Magnetism: no moments. No lower state came from starting with parallel spins. The first, coarse run had moments, which died in the relaxation.", "Band gap (vdW-DF3-opt2): none, so it is a metal. The density of states at the Fermi level, averaged over about 0.1 eV, is 0.33 per eV per atom."]}, "run_times": {"this_calculation": ["VASP, vdW-DF3-opt2 single point, 3 runs (3 atoms, light settings): from 23 s (5×5×5 k-mesh, spin-polarised) to 3.5 min (8×8×8 k-mesh) on 16 vCPUs, summing to 4.3 min.", "The learned potential PET-OMat, finite-difference Hessian to precondition DFT's relaxation, 3 runs (3 atoms): 10 to 13 s each on 4 vCPUs (AMD EPYC), summing to 33 s.", "VASP, vdW-DF3-opt2 relaxation, 3 runs (3 atoms, 3 steps): from 36 s to 65 s (both of those: 432 k-points, spin-polarised) on 16 vCPUs, summing to 2.6 min.", "VASP, vdW-DF3-opt2 single point with band energies (3 atoms, 1,024 k-points, bands at 96 k-points): 32 s on 16 vCPUs (AMD EPYC).", "Together these used 2.0 vCPU-hours."]}}